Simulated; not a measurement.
{"formula": "Sr3IrO6", "space_group": "R-3", "property": "a calculation that gave no result", "of": {"calculation": "a search for hops in a learned potential", "settings": {"ion": "O", "by": "interstitial"}}, "method": {"name": "a search for hops in a learned potential, for the crystal as relaxed in r²SCAN", "program": "UPET 0.3.1, and the DFT code"}, "notes": ["The remaining notes are on the crystal's structure and ground state.", "With spin–orbit coupling a gap in r²SCAN is usually too narrow, so it needn't be nearer the real one than the gap without.", "The magnetic orders were compared without spin–orbit coupling, which is strong on Ir, and can change which is lowest.", "r²SCAN can choose the wrong magnetic order, or give one to a crystal that really has none."], "caution": "The crystal's structure or ground state is in some doubt; see the notes after the results.", "structure": {"cell": {"a": 9.841, "c": 11.389}, "sites": [["Sr", "18f", 0.0409, 0.27, 0.2039], ["Ir", "3a", 0, 0, 0], ["Ir", "3b", 0, 0, 0.5], ["O", "18f", 0.0261, 0.1724, 0.9014], ["O", "18f", 0.0255, 0.1768, 0.4059]], "relaxed_in": "r²SCAN", "starting_structure": "a calculated one from the Alexandria database"}, "ground_state": {"method": "r²SCAN", "program": "dft", "energy_above_hull_meV_per_atom": 38, "magnetic_order": "ferrimagnetic"}, "notes_on_the_results": {"notes": ["No barrier is given for interstitial O, since the search in the learned potential failed to reach the saddle of a hop that may decide the barrier. So DFT had no sound path to calculate. The search ran in the learned potential PET-OMat, in a supercell of 60 atoms that repeats every 9.8 Å, with the crystal's lattice held. The interstitial and its saddles were then relaxed again in a cell of 180 atoms (15.1 Å), whose energies are given. The potential has no notion of charge. The interstitial can rest in several forms. Form A is at (0.26, 0.13, 0.36), with 1 O at 1.45 Å. Form B, which is 0.08 eV higher, is at (0.01, 0.26, 0.39), with 1 O at 1.44 Å. Form C, which is 0.28 eV higher, is at (0.19, 0.16, 0.21), with 1 O at 1.47 Å. Form D, which is 0.31 eV higher, is at (0.17, 0.19, 0.31), with 1 O at 1.47 Å. Energies are counted from the interstitial's lowest form. The interstitial's lowest hops are one from form C to form D, of 3.08 Å, with its saddle at 0.89 eV; one from form A to form D, of 1.38 Å, at 0.93 eV; one from form C to form D, of 1.29 Å, at 0.93 eV; one from form B to form D, in which 2 atoms move together, by 1.73 and 0.93 Å, at 0.99 eV; one from form A to form B, in which 2 atoms move together, by 1.44 and 0.93 Å, at 1.01 eV. Of 40 candidate hops, 20 were followed to a saddle, and 12 of those proved to be several hops in a row. The search dropped 5 of the 40 beforehand, for lying over about 5 eV halfway or for sliding to another resting place. As the potential relaxes them, without DFT, the hops that it followed to a saddle cross the crystal in the ab plane at 1.02 eV, which is at best an upper limit. That figure doesn't count as a value. Halfway along, and roughly relaxed by the potential in the smaller cell, 5 hops whose saddles weren't reached lie at 0.62 eV, 0.63 eV, 0.82 eV, 0.90 eV and 1.09 eV. The search broke down there, so that is no result. 3 of their bands had their highest images at 16.16 eV, 1.39 eV and 12.51 eV when given up, which is no result either. Every barrier, place, length and energy here, but the perfect crystal's, comes from structures that the learned potential relaxed and DFT didn't. Fixed settings of the search for hops, unless a run says otherwise: BFGS relaxes the defect's forms to 0.015 eV/Å or for 150 steps, whichever comes first. Each hop is first relaxed halfway along, in up to 5 of the roomiest ways past the atoms in between. Only hops that may bear on a barrier, and a few more, get a band, by one of those ways. Another way gets one only if its middle lies below that band's top, so a lower way can be missed. A band starts with 5 to 9 images between its ends, and has springs of 1 eV/Å² and the improved tangent. FIRE moves it to 0.3 eV/Å or for 25 steps, and then, with its top image climbing and looser limits for the others, to 0.04 eV/Å or for 80 steps. A band that passes a resting place is split there. A top image that hasn't settled is then moved on its own, by BFGS. A hop is given up if its ends relax to other places, if over 0.12 eV/Å is left on its top image, or if an atom jumps over 2.2 Å between images. In a larger cell BFGS relaxes each form and saddle to 0.01 eV/Å or for 110 steps, with a saddle kept from moving along its unstable mode, or along its band if none is found. It counts as lost there if its fastest atom's distance to one of its 4 nearest neighbours changes by over 0.3 Å. Any band still running 120 minutes into the search is stopped, and so is any relaxation at 180 minutes. Fixed settings of the denser bands in PET-OMat: up to 12 hops that still have no saddle, and may decide the easiest path or the barrier that was asked for, get such bands from two starts, and keep the lower. Those have 7 to 35 images between their ends, whatever number the run has set, and springs of 5 eV/Å². FIRE moves them whole for up to 250 steps, and only then do their top images climb, by BFGS. They are given up 220 minutes into the search, and in this potential the search's other two limits on time are 180 minutes longer than usual. Within one search, any second potential only recalculates the energies, with no atom moved, and its figures aren't given here.", "The remaining notes are on the crystal's structure and ground state.", "The crystal lies 38 meV per atom above another structure of this formula, one built by analogy with a form of Sr₃WO₆, in space group P1.", "Its opposed Ir moments are equal, as in an antiferromagnet, and it counts as ferrimagnetic only because no symmetry relates their sites.", "Without a U, the gap in r²SCAN of a compound with moments on an open d shell can be several times too narrow."]}, "run_times": {"this_calculation": ["The learned potential PET-OMat, relaxations and nudged elastic bands for an interstitial's hops, then single points of the smaller cell in MACE-MPA-0 (61 atoms, at least 20 paths, minima and saddles relaxed again with 181 atoms): 3.8 h on 16 vCPUs (AMD EPYC)."]}}